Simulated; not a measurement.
{"formula": "K3TaSe4", "space_group": "Pnma", "property": "relaxed structure and formation energy", "method": {"name": "r²SCAN+rVV10", "program": "dft"}, "notes": ["A learned potential took the relaxation's first steps, and DFT finished it. No distortion of lower symmetry was looked for, except any that an order of spins or orbitals brings, so the crystal may be unstable against one.", "The values with spin–orbit coupling rest on a further run, with no atom moved. All the others leave it out.", "The hull is built from a list of measured and predicted phases of these elements, in the same method. Most of those were relaxed by a learned potential and then loosely by DFT, which in a few left the potential's cell as it was.", "In our tests the cohesive energies of 22 transition metals missed by 0.4 eV per atom on average, and a compound carries its elements' errors in proportion.", "A label such as K1 counts that element's sites, in the structure's order.", "The formation energy is relative to bcc K, bcc Ta and trigonal Se.", "The gap in r²SCAN+rVV10 is typically 20 to 30% too narrow, by our tests."], "values": {"formation_energy_eV_per_atom": -1.325, "energy_above_hull_meV_per_atom": 0, "cohesive_energy_eV_per_atom": 4.06, "band_gap_eV": 2.52, "gap_is_direct": true, "least_direct_gap_eV": 2.52, "density_g_per_cm3": 4.0, "volume_Å3_per_atom": 31.88, "magnetic_order": "none", "formation_energy_with_spin_orbit_eV_per_atom": -1.325, "band_gap_with_spin_orbit_eV": 2.49, "least_direct_gap_with_spin_orbit_eV": 2.49, "dimensions_of_bonding": 3, "is_polar": false, "nearest_neighbours_Å": {"Ta–Se": 2.39, "K–Se": 3.2}, "neighbours": {"K1": "7 Se at 3.20 to 3.80 Å [2 more Se at 4.45 Å]", "K2": "7 Se at 3.31 to 3.64 Å", "Ta": "4 Se (3 at 2.39 and 1 at 2.40 Å) [TaSe₄ tetrahedron]", "Se1": "1 Ta at 2.39 Å and 5 K (1 at 3.20, 2 at 3.31 and 2 at 3.33 Å)", "Se2": "1 Ta at 2.40 Å and 6 K at 3.39 to 3.64 Å", "Se3": "1 Ta at 2.39 Å and 5 K at 3.31 to 3.80 Å"}, "shortest_distances_of_other_pairs_Å": {"K–K": 3.87, "K–Ta": 3.89}, "lowest_mixture_of_other_formulas": [{"formula": "KTaSe3", "space_group": "Pnma", "share_of_atoms": 0.625, "formation_energy_eV_per_atom": -1.098, "structure_is_from": "our own calculations"}, {"formula": "K2Se", "space_group": "Fm-3m", "share_of_atoms": 0.375, "formation_energy_eV_per_atom": -1.292, "structure_is_from": "the Materials Project"}], "energy_above_that_mixture_meV_per_atom": -154}, "structure": {"cell": {"a": 9.59, "b": 11.022, "c": 9.652}, "sites": [["K", "4c", 0.1293, 0.25, 0.0883], ["K", "8d", 0.0563, 0.5455, 0.2915], ["Ta", "4c", 0.2116, 0.25, 0.5156], ["Se", "4c", 0.19, 0.25, 0.762], ["Se", "4c", 0.4824, 0.25, 0.0847], ["Se", "8d", 0.1663, 0.5706, 0.9475]], "relaxed_in": "r²SCAN+rVV10", "before_relaxation": {"source": "a calculated one from the Materials Cloud three-dimensional crystals database, as copied in the data set Massive Atomic Diversity", "space_group": "Pnma", "cell": {"a": 9.57, "b": 11.007, "c": 9.648}, "sites": [["K", "4c", 0.1293, 0.25, 0.0867], ["K", "8d", 0.0573, 0.5469, 0.2924], ["Ta", "4c", 0.2139, 0.25, 0.5145], ["Se", "4c", 0.1913, 0.25, 0.7612], ["Se", "4c", 0.4846, 0.25, 0.0861], ["Se", "8d", 0.1634, 0.5705, 0.9467]]}}, "notes_on_the_results": {"notes": ["Another structure of this formula, one from our own calculations in space group Cmc2_1, lies 16 meV per atom above the crystal.", "No moments survive from a start with parallel spins.", "The band gap is direct, at Γ."], "on_the_method": {"known_error": "On compounds with a large volume per atom in our tests, it missed measured formation enthalpies by 0.06 eV per atom and volumes by 1.7% on average. Its competing phases and elements may have used any of our builds. Put on one zero, their energies agreed within 0.13 meV per atom in nine of ten, but about one magnetic run in fifty ended in another state."}}, "run_times": {"relaxation_and_ground_state": ["The learned potential PET-MAD, first guess at the structure, which DFT may not use (32 atoms): 16 s on 4 vCPUs (AMD EPYC).", "r²SCAN+rVV10 single point, 2 runs (32 atoms): 15 s (8 k-points, spin-polarised) and 19 s (36 k-points) on 16 vCPUs (AMD EPYC).", "r²SCAN+rVV10 single point (32 atoms, 8 k-points): 21 s on 4 vCPUs (AMD EPYC).", "r²SCAN+rVV10 relaxation (32 atoms, 8 k-points, 5 steps): 18 s on 16 vCPUs (AMD EPYC).", "r²SCAN+rVV10 single point with band energies, 2 runs (32 atoms, 8 k-points): 11 s (bands at 4 k-points) and 30 s (bands at 46 k-points) on 16 vCPUs (AMD EPYC).", "r²SCAN+rVV10+SOC single point with band energies (32 atoms, 8 k-points, bands at 13 k-points): 55 s on 16 vCPUs (AMD EPYC).", "Together these used 42 vCPU-minutes."]}}